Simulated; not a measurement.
{"formula": "GaSnAsO6", "space_group": "P-31c", "property": "electric field gradients and quadrupole couplings", "method": {"name": "r²SCAN", "program": "dft", "known_error": "In our tests on 74 crystals, 83 quadrupole couplings of various elements lay typically 10% from the measured ones, and within 25% four times in five, though small ones can be far off."}, "notes": ["The gradients are for atoms at rest. Vzz is the tensor's principal value of largest size. A coupling is the size of eQVzz/h, for the isotope's tabulated quadrupole moment Q (Stone, IAEA, INDC(NDS)-0833, 2021).", "Spin–orbit coupling is left out, which can move the gradients at and beside Sn. In our tests it moved some heavy elements' by next to nothing, and Bi's in Bi₂Se₃ by over half.", "The remaining notes are on the crystal's structure and ground state.", "The gap of an oxide of Zn, Cd, In or tetravalent Sn in r²SCAN is often half the real one."], "structure": {"cell": {"a": 4.902, "c": 8.804}, "sites": [["Ga", "2c", "1/3", "2/3", 0.25], ["Sn", "2b", 0, 0, 0], ["As", "2d", "2/3", "1/3", 0.25], ["O", "12i", 0.0189, 0.3615, 0.6336]], "relaxed_in": "r²SCAN", "starting_structure": "a calculated one from the Alexandria database"}, "values": {"sites": {"Ga": {"Vzz_1e21_V_per_m2": 2.34, "asymmetry": 0.0, "isotope": "69Ga", "quadrupole_coupling_size_MHz": 9.68, "highest_NQR_line_MHz": 4.84}, "Sn": {"Vzz_1e21_V_per_m2": -1.79, "asymmetry": 0.0}, "As": {"Vzz_1e21_V_per_m2": 0.9, "asymmetry": 0.0, "Vzz_axis": "along c", "isotope": "75As", "quadrupole_coupling_size_MHz": 6.73, "highest_NQR_line_MHz": 3.37}, "O": {"Vzz_1e21_V_per_m2": -12.5, "asymmetry": 0.79, "isotope": "17O", "quadrupole_coupling_size_MHz": 7.75, "highest_NQR_line_MHz": 2.12}}}, "ground_state": {"method": "r²SCAN", "program": "dft", "energy_above_hull_meV_per_atom": 31, "magnetic_order": "none"}, "notes_on_the_results": {"notes": ["By Löwdin's projections, As's p orbital along the axis of Vzz holds 0.66 electrons, and the two across it 0.66 each on average. These counts move charge from anions to cations, so they compare only between sites with like neighbours, and to about 0.03 electron. In our tests an imbalance of under 0.2 electron followed the gradient poorly."]}, "run_times": {"this_property": ["r²SCAN single point with electric field gradients (18 atoms, 320 k-points): 11 s on 4 vCPUs (AMD EPYC).", "r²SCAN single point (18 atoms, 320 k-points): 21 s on 4 vCPUs (AMD EPYC).", "Together these used 2.1 vCPU-minutes."]}}